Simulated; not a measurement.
{"material": "HfC on α-Ga₂O₃(0001)", "family": "contacts to zinc oxide and gallium oxide", "design": {"semiconductor": "alpha-Ga2O3", "face": "(0001)", "contact": "HfC"}, "name": "HfC on α-Ga₂O₃(0001)", "semiconductor": "alpha-Ga2O3", "semiconductor_face": "(0001)", "contact": "HfC", "contact_structure": "rock salt", "contact_space_group": "Fm-3m", "spin": "none, so any magnetic order is left out", "terminating_element": null, "segregated_element": null, "method": "Periodic cells of alternating semiconductor and contact, each with two interfaces and its own orientation of the contact, which takes the strain. The learned potential PET-MAD chose each cell's endings and arrangement. Our DFT code then relaxed all but the semiconductor's middle in r²SCAN (PAW, 480 eV). A barrier joins r²SCAN's Fermi level to the bulk's HSE06 band edges through the electrostatic potential in that middle, with spin–orbit coupling in the valence edge. It and the interface energy are means of the cell's two interfaces. The interface energy is against the bulk semiconductor and the strained contact, whose strain energy is the learned potential's, at the chemical potentials given, which are in the middle of any range that is left free, and against the pure element for any added atoms. That with no reservoir has each cell at the potentials that favour it least, of those that the two crystals allow. A relaxation has settled once its forces are under 0.12 eV/Å and the next step promises under 0.03 eV, or once they are under 0.35 eV/Å and two steps have gained under 0.03 eV.", "check_against_measurements": {"summary": "This method failed its comparison with measurements on such contacts. Against published electron barriers of 28 contacts on ZnO and β-Ga₂O₃, it was 0.57 eV off (root mean square), and 0.28 eV too low on average. The difference between two contacts was 0.75 eV off, which is worse than the 0.25 eV of predicting none, as it makes barriers vary with the metal far more than measured ones do. Compounds and interface energies are unchecked. That comparison came before the search was made to favour stoichiometric faces, and a rerun of most of its cases was still worse than predicting none. The calculated gaps of ZnO and β-Ga₂O₃ are only 2.50 and 4.19 eV, against a measured 3.35 (as quoted in Allen's thesis, University of Canterbury, 2008) and 4.88 (as quoted by Mock et al., Physical Review B 96, 245205, 2017), so hole barriers are probably too low. So these values are this method's, and aren't known to be a real contact's.", "properties": {}}, "notes": ["every interface is clean and at 0 K; the search lets the outer 3 to 4 Å of each crystal mix, which for a reactive metal can take up most or all of the contact, as that may be only 11 Å thick", "the search is short and can miss the lowest arrangement, and the barriers have no image lowering or band bending", "the k-mesh is shifted to leave out the zone's centre, so states at a band's very edge aren't sampled; a negative barrier means that the Fermi level lies in the band, and its size is rough", "VASP supplied the band edges' small steps from the k-mesh to the true extrema, and the spin–orbit shift", "in choosing the cells, any more or less O than a stoichiometric face has was priced at whichever end of the semiconductor's range of chemical potentials favours it least"], "caution": "Some of these results are doubtful; see the notes after them.", "electron_barrier_eV": -0.16, "hole_barrier_eV": 4.79, "hse06_band_gap_eV": 4.62, "interface_energy_J_per_m2": -2.45, "interface_energy_with_no_reservoir_J_per_m2": 0.47, "values_are": "means over the cells", "cells_without_a_result": 0, "barrier_standard_error_eV": 0.19, "barrier_standard_error_is": "from the 0.27 eV by which such a contact's cells usually scatter", "chemical_potentials_against_the_elements_eV": {"Ga": -2.59, "O": -1.72, "Hf": -1.14, "C": -1.14}, "cells": [{"contact_face": "(111)", "contact_strains_percent": [-0.6, -0.6], "area_angstrom2": 64.5, "formula": "C35Ga54Hf42O90", "electron_barrier_eV": -0.24, "hole_barrier_eV": 4.87, "interface_energy_J_per_m2": -2.49, "rough_electron_barriers_at_the_semiconductors_upper_and_lower_faces_from_the_field_in_its_middle_eV": [-0.16, -0.32], "k_mesh": [4, 4, 1], "largest_force_eV_per_angstrom": 0.068, "relaxation_settled": true, "thickest_mixed_layer_angstrom": 0.0, "contact_atoms": 77, "contact_atoms_over_3.6_angstrom_from_the_semiconductors": 49, "structure_from_the_learned_potential": {"lattice_angstrom": [[0.0, 8.633, 0.0], [-7.476, -4.317, 0.0], [-3.208, -2.262, 36.941]], "species": ["Hf", "Hf", "Hf", "Hf", "Hf", "Hf", "Hf", "C", "C", "C", "C", "C", "C", "C", "Hf", "Hf", "Hf", "Hf", "Hf", "Hf", "Hf", "O", "O", "O", "O", "O", "O", "O", "O", "O", "Ga", "Ga", "Ga", "Ga", "Ga", "Ga", "O", "O", "O", "O", "O", "O", "O", "O", "O", "Ga", "Ga", "Ga", "Ga", "Ga", "Ga", "O", "O", "O", "O", "O", "O", "O", "O", "O", "Ga", "Ga", "Ga", "Ga", "Ga", "Ga", "O", "O", "O", "O", "O", "O", "O", "O", "O", "Ga", "Ga", "Ga", "Ga", "Ga", "Ga", "O", "O", "O", "O", "O", "O", "O", "O", "O", "Ga", "Ga", "Ga", "Ga", "Ga", "Ga", "O", "O", "O", "O", "O", "O", "O", "O", "O", "Ga", "Ga", "Ga", "Ga", "Ga", "Ga", "O", "O", "O", "O", "O", "O", "O", "O", "O", "Ga", "Ga", "Ga", "Ga", "Ga", "Ga", "O", "O", "O", "O", "O", "O", "O", "O", "O", "Ga", "Ga", "Ga", "Ga", "Ga", "Ga", "O", "O", "O", "O", "O", "O", "O", "O", "O", "Ga", "Ga", "Ga", "Ga", "Ga", "Ga", "O", "O", "O", "O", "O", "O", "O", "O", "O", "Hf", "Hf", "Hf", "Hf", "Hf", "Hf", "Hf", "C", "C", "C", "C", "C", "C", "C", "Hf", "Hf", "Hf", "Hf", "Hf", "Hf", "Hf", "C", "C", "C", "C", "C", "C", "C", "Hf", "Hf", "Hf", "Hf", "Hf", "Hf", "Hf", "C", "C", "C", "C", "C", "C", "C", "Hf", "Hf", "Hf", "Hf", "Hf", "Hf", "Hf", "C", "C", "C", "C", "C", "C", "C"], "cartesian_positions_angstrom": [[-4.982, 2.877, -13.405], [-0.717, 7.797, -13.389], [-2.853, 5.357, -13.388], [-3.898, -0.207, -13.388], [-6.06, -2.654, -13.331], [-7.129, 0.393, -13.33], [-1.756, 2.26, -13.33], [-6.772, 2.21, -11.928], [-3.51, 1.662, -11.928], [-4.668, 4.76, -11.927], [-2.492, 7.193, -11.928], [-5.747, -0.795, -11.872], [-1.42, 4.051, -11.872], [-0.304, 1.059, -11.872], [-5.261, 1.029, -10.811], [-6.446, 4.042, -10.81], [-3.243, 3.561, -10.81], [-1.127, 5.921, -10.693], [-2.07, 0.376, -10.693], [-4.275, -1.984, -10.692], [-7.474, -1.438, -10.459], [-3.046, 5.458, -9.514], [-3.715, -0.09, -9.513], [-0.711, 7.583, -9.515], [-1.031, 1.463, -9.073], [-0.71, 4.48, -9.072], [-5.73, -1.622, -9.072], [-5.934, 1.347, -8.93], [-5.837, 4.473, -8.93], [-3.181, 2.82, -8.929], [-2.42, 4.366, -8.05], [-0.079, 0.039, -8.05], [-4.976, -0.086, -8.05], [-7.349, 1.345, -7.617], [-2.474, 1.596, -7.616], [-5.127, -2.94, -7.615], [-1.654, 5.714, -6.882], [-4.192, -1.423, -6.88], [-1.626, 0.028, -6.879], [-6.764, 2.987, -6.791], [-4.001, 4.363, -6.789], [-4.189, 1.284, -6.788], [-1.706, 3.07, -6.698], [-6.456, -0.057, -6.699], [-6.788, -3.011, -6.698], [0.0, 2.878, -5.849], [-2.491, -1.439, -5.958], [-4.986, 2.878, -5.962], [-4.984, 0.018, -5.247], [-7.461, -4.325, -5.248], [-2.508, 4.306, -5.247], [-3.241, -0.135, -4.54], [-0.769, 1.561, -4.505], [-3.484, 2.856, -4.531], [-5.716, 4.187, -4.532], [-3.247, 5.892, -4.54], [-5.95, -1.446, -4.504], [-0.756, 4.202, -4.505], [-5.754, 1.589, -4.531], [-0.987, 7.191, -4.541], [-2.492, 1.439, -3.657], [-4.984, -2.878, -3.657], [0.0, 5.755, -3.657], [0.0, 2.878, -3.064], [-2.492, -1.439, -3.064], [-4.984, 2.878, -3.064], [-6.72, 0.128, -2.24], [-1.736, 2.75, -2.24], [-6.498, -2.878, -2.24], [-1.736, 0.128, -2.24], [-4.228, -1.567, -2.24], [-1.513, 5.755, -2.24], [-4.228, 4.445, -2.24], [-6.72, 2.75, -2.24], [-4.005, 1.439, -2.24], [-4.984, 0.0, -1.417], [-7.476, -4.316, -1.417], [-2.492, 4.316, -1.417], [-2.492, 1.439, -0.823], [-4.984, 5.755, -0.823], [-7.476, 1.439, -0.823], [-0.757, 1.311, 0.0], [-5.741, -1.311, 0.0], [-0.979, 4.316, 0.0], [-3.249, 5.627, 0.0], [-0.757, 7.322, 0.0], [-3.471, 0.0, 0.0], [-5.741, 1.311, 0.0], [-3.249, 3.006, 0.0], [-5.963, 4.316, 0.0], [0.0, 2.878, 0.823], [-2.492, -1.439, 0.823], [-4.984, 2.878, 0.823], [-4.984, 0.0, 1.417], [-7.476, -4.316, 1.417], [-2.492, 4.316, 1.417], [-4.228, 1.567, 2.24], [-6.72, -0.128, 2.24], [-4.005, -1.439, 2.24], [-6.72, -2.75, 2.24], [-1.736, -0.128, 2.24], [-6.498, 2.878, 2.24], [-1.736, 5.884, 2.24], [-4.228, 4.188, 2.24], [-1.513, 2.878, 2.24], [-2.492, 1.439, 3.064], [-4.984, -2.878, 3.064], [0.0, 5.755, 3.064], [0.0, 2.878, 3.657], [-2.492, -1.439, 3.657], [-4.984, 2.878, 3.657], [-5.753, -1.566, 4.53], [-3.242, 0.117, 4.531], [-5.954, 1.45, 4.531], [-0.759, 7.068, 4.524], [-5.74, 4.441, 4.524], [-0.974, 1.441, 4.524], [-3.257, 2.741, 4.514], [-0.745, 4.442, 4.514], [-3.472, 5.767, 4.514], [-4.984, 0.0, 5.315], [-7.476, -4.316, 5.312], [-2.492, 4.316, 5.255], [-2.486, 1.424, 5.89], [-5.0, -2.874, 5.889], [0.012, 5.768, 5.89], [-4.019, 4.33, 6.741], [-1.714, 5.634, 6.743], [-1.738, 2.986, 6.742], [-4.258, -1.314, 6.783], [-6.484, 0.029, 6.784], [-4.207, 1.285, 6.785], [-1.501, -0.004, 6.795], [-6.72, 3.016, 6.796], [-6.726, -3.014, 6.797], [-7.466, -1.423, 7.48], [-2.511, -1.438, 7.48], [-4.972, 2.861, 7.481], [-2.49, 4.317, 8.066], [-7.474, 4.315, 8.206], [-4.983, -0.0, 8.207], [-0.787, 4.119, 8.94], [-3.171, 5.89, 8.94], [-3.51, 2.941, 8.941], [-3.203, -0.11, 9.039], [-5.966, -1.485, 9.041], [-5.775, 1.593, 9.042], [-0.838, 1.475, 9.136], [-5.774, 4.306, 9.137], [-0.853, 7.166, 9.139], [-2.619, 1.535, 9.847], [-0.015, 5.594, 9.85], [-4.834, 5.82, 9.851], [-0.069, 2.826, 10.288], [-2.41, 7.156, 10.288], [-4.988, 2.965, 10.289], [-4.022, 1.538, 11.176], [-4.131, -1.594, 11.176], [-6.791, 0.06, 11.178], [-1.462, 5.728, 11.319], [-1.778, 2.717, 11.319], [-4.228, 4.502, 11.32], [-6.924, -2.582, 11.764], [-1.777, -0.398, 11.765], [-6.241, 2.968, 11.766], [-2.49, 4.314, 12.694], [-0.418, 6.809, 12.931], [-1.36, 1.27, 12.932], [-5.689, 4.858, 12.933], [-4.706, 1.844, 13.05], [-3.518, -1.168, 13.05], [-6.721, -0.689, 13.051], [-4.218, 3.666, 14.113], [-1.066, 3.136, 14.114], [-2.184, 6.131, 14.114], [-3.194, 0.663, 14.169], [-6.454, 1.208, 14.171], [-5.297, -1.888, 14.17], [0.001, 8.628, 14.169], [-2.835, 2.48, 15.571], [-0.731, 4.929, 15.571], [-3.903, 5.527, 15.572], [-1.77, -0.608, 15.629], [-6.066, 3.079, 15.63], [-7.111, -2.485, 15.63], [-4.982, -0.005, 15.648], [-1.419, 1.227, 16.89], [-2.491, 4.312, 16.886], [-4.627, 1.85, 16.888], [-6.768, -0.624, 16.888], [-3.555, -1.241, 16.889], [-5.698, 4.925, 16.89], [-0.356, 6.782, 16.89], [-4.269, 3.695, 18.253], [-5.335, -1.856, 18.26], [-7.476, 4.314, 18.27], [-2.137, 6.162, 18.255], [-6.412, 1.229, 18.262], [-1.066, 3.082, 18.254], [-3.202, 0.618, 18.262], [-2.848, 2.463, 19.591], [-3.916, 5.546, 19.589], [-6.053, 3.079, 19.591], [-0.712, 4.93, 19.59], [-4.984, -0.003, 19.592], [-7.12, -2.47, 19.591], [-1.781, -0.62, 19.593], [-5.696, 4.931, 20.913], [-6.76, -0.617, 20.922], [-1.426, 1.234, 20.93], [-3.558, -1.233, 20.929], [-0.36, 6.784, 20.923], [-2.494, 4.31, 20.921], [-4.63, 1.846, 20.928], [-4.278, 3.698, 22.292], [-5.34, -1.856, 22.292], [-7.475, 4.318, 22.292], [-2.142, 6.167, 22.294], [-6.406, 1.233, 22.294], [-1.07, 3.076, 22.294], [-3.206, 0.614, 22.296]]}, "structure_relaxed_in_r2scan": {"lattice_angstrom": [[0.0, 8.633, 0.0], [-7.476, -4.317, 0.0], [-3.204, -2.261, 36.892]], "species": ["Hf", "Hf", "Hf", "Hf", "Hf", "Hf", "Hf", "C", "C", "C", "C", "C", "C", "C", "Hf", "Hf", "Hf", "Hf", "Hf", "Hf", "Hf", "O", "O", "O", "O", "O", "O", "O", "O", "O", "Ga", "Ga", "Ga", "Ga", "Ga", "Ga", "O", "O", "O", "O", "O", "O", "O", "O", "O", "Ga", "Ga", "Ga", "Ga", "Ga", "Ga", "O", "O", "O", "O", "O", "O", "O", "O", "O", "Ga", "Ga", "Ga", "Ga", "Ga", "Ga", "O", "O", "O", "O", "O", "O", "O", "O", "O", "Ga", "Ga", "Ga", "Ga", "Ga", "Ga", "O", "O", "O", "O", "O", "O", "O", "O", "O", "Ga", "Ga", "Ga", "Ga", "Ga", "Ga", "O", "O", "O", "O", "O", "O", "O", "O", "O", "Ga", "Ga", "Ga", "Ga", "Ga", "Ga", "O", "O", "O", "O", "O", "O", "O", "O", "O", "Ga", "Ga", "Ga", "Ga", "Ga", "Ga", "O", "O", "O", "O", "O", "O", "O", "O", "O", "Ga", "Ga", "Ga", "Ga", "Ga", "Ga", "O", "O", "O", "O", "O", "O", "O", "O", "O", "Ga", "Ga", "Ga", "Ga", "Ga", "Ga", "O", "O", "O", "O", "O", "O", "O", "O", "O", "Hf", "Hf", "Hf", "Hf", "Hf", "Hf", "Hf", "C", "C", "C", "C", "C", "C", "C", "Hf", "Hf", "Hf", "Hf", "Hf", "Hf", "Hf", "C", "C", "C", "C", "C", "C", "C", "Hf", "Hf", "Hf", "Hf", "Hf", "Hf", "Hf", "C", "C", "C", "C", "C", "C", "C", "Hf", "Hf", "Hf", "Hf", "Hf", "Hf", "Hf", "C", "C", "C", "C", "C", "C", "C"], "cartesian_positions_angstrom": [[-4.989, 2.873, -13.387], [-0.71, 7.785, -13.377], [-2.862, 5.351, -13.381], [-3.895, -0.203, -13.38], [-6.062, -2.666, -13.33], [-7.121, 0.396, -13.341], [-1.765, 2.264, -13.336], [-6.79, 2.22, -11.921], [-3.507, 1.632, -11.917], [-4.644, 4.776, -11.921], [-2.49, 7.194, -11.897], [-5.746, -0.793, -11.852], [-1.436, 4.041, -11.844], [-0.293, 1.05, -11.846], [-5.266, 1.051, -10.788], [-6.424, 4.024, -10.78], [-3.269, 3.546, -10.786], [-1.115, 5.924, -10.693], [-2.083, 0.382, -10.695], [-4.269, -1.998, -10.697], [-7.472, -1.434, -10.524], [-3.066, 5.449, -9.491], [-3.706, -0.065, -9.488], [-0.688, 7.557, -9.486], [-1.044, 1.441, -9.026], [-0.72, 4.496, -9.017], [-5.706, -1.622, -9.022], [-5.922, 1.356, -8.872], [-5.833, 4.458, -8.87], [-3.197, 2.825, -8.87], [-2.418, 4.366, -8.052], [-0.081, 0.04, -8.052], [-4.975, -0.087, -8.052], [-7.358, 1.337, -7.623], [-2.462, 1.592, -7.624], [-5.131, -2.926, -7.62], [-1.665, 5.695, -6.82], [-4.202, -1.404, -6.82], [-1.607, 0.028, -6.822], [-6.775, 2.976, -6.741], [-4.005, 4.381, -6.74], [-4.172, 1.278, -6.74], [-1.713, 3.06, -6.659], [-6.46, -0.046, -6.66], [-6.779, -3.012, -6.66], [-0.0, 2.879, -5.852], [-2.491, -1.438, -5.955], [-4.984, 2.878, -5.986], [-4.979, 0.019, -5.265], [-7.462, -4.329, -5.265], [-2.511, 4.312, -5.265], [-3.246, -0.138, -4.499], [-0.761, 1.556, -4.468], [-3.483, 2.867, -4.494], [-5.726, 4.184, -4.494], [-3.241, 5.891, -4.499], [-5.952, -1.436, -4.468], [-0.765, 4.197, -4.468], [-5.744, 1.583, -4.494], [-0.988, 7.198, -4.5], [-2.492, 1.439, -3.657], [-4.984, -2.878, -3.657], [0.0, 5.755, -3.657], [0.0, 2.878, -3.064], [-2.492, -1.439, -3.064], [-4.984, 2.878, -3.064], [-6.72, 0.128, -2.24], [-1.736, 2.75, -2.24], [-6.498, -2.878, -2.24], [-1.736, 0.128, -2.24], [-4.228, -1.567, -2.24], [-1.513, 5.755, -2.24], [-4.228, 4.445, -2.24], [-6.72, 2.75, -2.24], [-4.005, 1.439, -2.24], [-4.984, 0.0, -1.417], [-7.476, -4.316, -1.417], [-2.492, 4.316, -1.417], [-2.492, 1.439, -0.823], [-4.984, 5.755, -0.823], [-7.476, 1.439, -0.823], [-0.757, 1.311, 0.0], [-5.741, -1.311, 0.0], [-0.979, 4.316, 0.0], [-3.249, 5.627, 0.0], [-0.757, 7.322, 0.0], [-3.471, 0.0, 0.0], [-5.741, 1.311, 0.0], [-3.249, 3.006, 0.0], [-5.963, 4.316, 0.0], [0.0, 2.878, 0.823], [-2.492, -1.439, 0.823], [-4.984, 2.878, 0.823], [-4.984, 0.0, 1.417], [-7.476, -4.316, 1.417], [-2.492, 4.316, 1.417], [-4.228, 1.567, 2.24], [-6.72, -0.128, 2.24], [-4.005, -1.439, 2.24], [-6.72, -2.75, 2.24], [-1.736, -0.128, 2.24], [-6.498, 2.878, 2.24], [-1.736, 5.884, 2.24], [-4.228, 4.188, 2.24], [-1.513, 2.878, 2.24], [-2.492, 1.439, 3.064], [-4.984, -2.878, 3.064], [0.0, 5.755, 3.064], [0.0, 2.878, 3.657], [-2.492, -1.439, 3.657], [-4.984, 2.878, 3.657], [-5.745, -1.566, 4.501], [-3.248, 0.123, 4.501], [-5.959, 1.441, 4.501], [-0.754, 7.068, 4.491], [-5.744, 4.446, 4.491], [-0.978, 1.434, 4.491], [-3.252, 2.744, 4.482], [-0.751, 4.445, 4.483], [-3.474, 5.76, 4.482], [-4.984, -0.001, 5.343], [-7.476, -4.317, 5.323], [-2.492, 4.316, 5.274], [-2.49, 1.425, 5.903], [-4.995, -2.873, 5.903], [0.011, 5.762, 5.903], [-4.018, 4.317, 6.707], [-1.727, 5.636, 6.707], [-1.729, 2.994, 6.707], [-4.244, -1.31, 6.752], [-6.487, 0.013, 6.752], [-4.22, 1.293, 6.752], [-1.502, -0.009, 6.756], [-6.718, 3.018, 6.755], [-6.731, -3.013, 6.755], [-7.464, -1.433, 7.513], [-2.504, -1.435, 7.512], [-4.982, 2.862, 7.513], [-2.491, 4.314, 8.08], [-7.476, 4.314, 8.21], [-4.983, -0.002, 8.251], [-0.781, 4.131, 8.907], [-3.185, 5.886, 8.907], [-3.506, 2.927, 8.907], [-3.19, -0.1, 8.995], [-5.964, -1.506, 8.994], [-5.796, 1.599, 8.994], [-0.827, 1.496, 9.073], [-5.765, 4.282, 9.074], [-0.882, 7.164, 9.076], [-2.609, 1.543, 9.872], [-0.032, 5.598, 9.873], [-4.832, 5.8, 9.869], [-0.072, 2.825, 10.303], [-2.408, 7.153, 10.303], [-4.993, 2.964, 10.304], [-4.044, 1.522, 11.123], [-4.132, -1.584, 11.121], [-6.772, 0.05, 11.122], [-1.447, 5.75, 11.278], [-1.77, 2.695, 11.27], [-4.26, 4.499, 11.274], [-6.901, -2.575, 11.745], [-1.8, -0.368, 11.741], [-6.259, 2.941, 11.743], [-2.494, 4.307, 12.775], [-0.407, 6.809, 12.947], [-1.374, 1.266, 12.945], [-5.697, 4.872, 12.948], [-4.701, 1.823, 13.039], [-3.542, -1.151, 13.032], [-6.697, -0.672, 13.037], [-4.22, 3.666, 14.104], [-1.054, 3.149, 14.097], [-2.197, 6.14, 14.099], [-3.176, 0.654, 14.174], [-6.459, 1.242, 14.17], [-5.322, -1.902, 14.174], [0.0, 8.629, 14.15], [-2.845, 2.477, 15.594], [-0.725, 4.926, 15.589], [-3.904, 5.539, 15.584], [-1.779, -0.595, 15.63], [-6.072, 3.076, 15.633], [-7.104, -2.478, 15.634], [-4.978, 0.0, 15.641], [-1.421, 1.235, 16.873], [-2.49, 4.311, 16.871], [-4.623, 1.855, 16.876], [-6.772, -0.616, 16.874], [-3.559, -1.243, 16.881], [-5.694, 4.931, 16.873], [-0.356, 6.782, 16.87], [-4.271, 3.696, 18.244], [-5.333, -1.849, 18.251], [-7.475, 4.315, 18.261], [-2.138, 6.165, 18.242], [-6.411, 1.23, 18.253], [-1.068, 3.082, 18.247], [-3.202, 0.618, 18.262], [-2.847, 2.464, 19.573], [-3.917, 5.546, 19.573], [-6.055, 3.079, 19.571], [-0.714, 4.93, 19.578], [-4.98, -0.0, 19.568], [-7.116, -2.467, 19.575], [-1.777, -0.617, 19.573], [-5.695, 4.931, 20.885], [-6.76, -0.618, 20.893], [-1.423, 1.233, 20.902], [-3.556, -1.236, 20.904], [-0.361, 6.778, 20.896], [-2.492, 4.311, 20.884], [-4.626, 1.848, 20.899], [-4.273, 3.694, 22.272], [-5.337, -1.853, 22.275], [-7.476, 4.315, 22.273], [-2.136, 6.172, 22.265], [-6.398, 1.229, 22.271], [-1.071, 3.074, 22.269], [-3.204, 0.618, 22.275]]}}, {"contact_face": "(111)", "contact_strains_percent": [-0.6, -0.6], "area_angstrom2": 64.5, "formula": "C35Ga60Hf42O99", "electron_barrier_eV": -0.08, "hole_barrier_eV": 4.7, "interface_energy_J_per_m2": -2.41, "rough_electron_barriers_at_the_semiconductors_upper_and_lower_faces_from_the_field_in_its_middle_eV": [-0.22, 0.06], "k_mesh": [4, 4, 1], "largest_force_eV_per_angstrom": 0.071, "relaxation_settled": true, "thickest_mixed_layer_angstrom": 0.0, "contact_atoms": 77, "contact_atoms_over_3.6_angstrom_from_the_semiconductors": 49, "structure_from_the_learned_potential": {"lattice_angstrom": [[0.0, 8.633, 0.0], [-7.476, -4.317, 0.0], [-2.887, -0.609, 39.214]], "species": ["Hf", "Hf", "Hf", "Hf", "Hf", "Hf", "Hf", "C", "C", "C", "C", "C", "C", "C", "Hf", "Hf", "Hf", "Hf", "Hf", "Hf", "Hf", "O", "O", "O", "O", "O", "O", "O", "O", "O", "Ga", "Ga", "Ga", "Ga", "Ga", "Ga", "O", "O", "O", "O", "O", "O", "O", "O", "O", "Ga", "Ga", "Ga", "Ga", "Ga", "Ga", "O", "O", "O", "O", "O", "O", "O", "O", "O", "Ga", "Ga", "Ga", "Ga", "Ga", "Ga", "O", "O", "O", "O", "O", "O", "O", "O", "O", "Ga", "Ga", "Ga", "Ga", "Ga", "Ga", "O", "O", "O", "O", "O", "O", "O", "O", "O", "Ga", "Ga", "Ga", "Ga", "Ga", "Ga", "O", "O", "O", "O", "O", "O", "O", "O", "O", "Ga", "Ga", "Ga", "Ga", "Ga", "Ga", "O", "O", "O", "O", "O", "O", "O", "O", "O", "Ga", "Ga", "Ga", "Ga", "Ga", "Ga", "O", "O", "O", "O", "O", "O", "O", "O", "O", "Ga", "Ga", "Ga", "Ga", "Ga", "Ga", "O", "O", "O", "O", "O", "O", "O", "O", "O", "Ga", "Ga", "Ga", "Ga", "Ga", "Ga", "O", "O", "O", "O", "O", "O", "O", "O", "O", "Ga", "Ga", "Ga", "Ga", "Ga", "Ga", "O", "O", "O", "O", "O", "O", "O", "O", "O", "Hf", "Hf", "Hf", "Hf", "Hf", "Hf", "Hf", "C", "C", "C", "C", "C", "C", "C", "Hf", "Hf", "Hf", "Hf", "Hf", "Hf", "Hf", "C", "C", "C", "C", "C", "C", "C", "Hf", "Hf", "Hf", "Hf", "Hf", "Hf", "Hf", "C", "C", "C", "C", "C", "C", "C", "Hf", "Hf", "Hf", "Hf", "Hf", "Hf", "Hf", "C", "C", "C", "C", "C", "C", "C"], "cartesian_positions_angstrom": [[-0.092, 2.894, -15.648], [-3.324, 3.514, -15.624], [-1.177, 5.992, -15.614], [-4.351, -2.035, -15.611], [-2.241, 0.402, -15.599], [-5.425, 1.046, -15.595], [-6.506, 4.112, -15.588], [-3.664, 1.661, -14.217], [-6.85, 2.266, -14.169], [-4.748, 4.735, -14.167], [-1.559, 4.101, -14.166], [-5.775, -0.762, -14.147], [-2.57, -1.424, -14.104], [-0.442, 1.009, -14.089], [-1.89, 2.267, -13.103], [-7.285, 0.442, -13.053], [-6.099, -2.599, -13.036], [-5.048, 2.878, -12.913], [-3.002, 5.364, -12.872], [-3.976, -0.164, -12.85], [-0.774, 7.741, -12.84], [-4.253, -1.911, -11.752], [-1.304, 5.878, -11.721], [-4.087, 1.521, -11.472], [-4.215, 4.166, -11.375], [-6.505, 2.778, -11.354], [-2.118, -0.196, -11.34], [-6.674, -0.133, -11.223], [-1.519, 2.723, -11.211], [-6.664, -2.9, -11.144], [-7.389, 1.385, -10.281], [-4.976, 5.664, -10.27], [-2.522, 1.444, -10.259], [-7.45, -1.502, -9.983], [-4.978, 2.878, -9.9], [-2.42, -1.351, -9.765], [-3.327, 5.759, -9.224], [-0.708, 7.088, -9.08], [-0.724, 4.417, -9.028], [-3.296, 0.116, -9.01], [-3.281, 2.756, -9.014], [-5.704, -1.607, -8.995], [-5.904, 1.45, -9.008], [-0.984, 1.405, -8.983], [-5.682, 4.395, -8.956], [-2.465, 4.319, -8.195], [-7.454, 4.322, -8.143], [-5.003, -0.022, -8.139], [-7.464, 1.419, -7.503], [-2.477, 1.443, -7.485], [-5.028, -2.871, -7.468], [-1.742, 5.644, -6.806], [-3.988, 4.33, -6.797], [-4.204, -1.323, -6.776], [-6.714, 3.003, -6.773], [-1.516, -0.03, -6.768], [-6.486, -0.021, -6.759], [-1.728, 3.026, -6.766], [-4.226, 1.307, -6.753], [-6.751, -3.009, -6.74], [-0.009, 2.882, -5.88], [-2.49, -1.448, -5.89], [-4.976, 2.881, -5.906], [-4.979, 0.009, -5.286], [-7.481, -4.323, -5.289], [-2.495, 4.316, -5.314], [-3.241, -0.127, -4.513], [-0.767, 1.568, -4.514], [-3.469, 2.872, -4.525], [-5.731, 4.194, -4.528], [-3.254, 5.881, -4.523], [-5.957, -1.444, -4.519], [-0.755, 4.199, -4.523], [-5.75, 1.575, -4.516], [-0.976, 7.181, -4.517], [-2.492, 1.439, -3.657], [-4.984, -2.878, -3.657], [0.0, 5.755, -3.657], [0.0, 2.878, -3.064], [-2.492, -1.439, -3.064], [-4.984, 2.878, -3.064], [-6.72, 0.128, -2.24], [-1.736, 2.75, -2.24], [-6.498, -2.878, -2.24], [-1.736, 0.128, -2.24], [-4.228, -1.567, -2.24], [-1.513, 5.755, -2.24], [-4.228, 4.445, -2.24], [-6.72, 2.75, -2.24], [-4.005, 1.439, -2.24], [-4.984, 0.0, -1.417], [-7.476, -4.316, -1.417], [-2.492, 4.316, -1.417], [-2.492, 1.439, -0.823], [-4.984, 5.755, -0.823], [-7.476, 1.439, -0.823], [-0.757, 1.311, 0.0], [-5.741, -1.311, 0.0], [-0.979, 4.316, 0.0], [-3.249, 5.627, 0.0], [-0.757, 7.322, 0.0], [-3.471, 0.0, 0.0], [-5.741, 1.311, 0.0], [-3.249, 3.006, 0.0], [-5.963, 4.316, 0.0], [0.0, 2.878, 0.823], [-2.492, -1.439, 0.823], [-4.984, 2.878, 0.823], [-4.984, 0.0, 1.417], [-7.476, -4.316, 1.417], [-2.492, 4.316, 1.417], [-4.228, 1.567, 2.24], [-6.72, -0.128, 2.24], [-4.005, -1.439, 2.24], [-6.72, -2.75, 2.24], [-1.736, -0.128, 2.24], [-6.498, 2.878, 2.24], [-1.736, 5.884, 2.24], [-4.228, 4.188, 2.24], [-1.513, 2.878, 2.24], [-2.492, 1.439, 3.064], [-4.984, -2.878, 3.064], [0.0, 5.755, 3.064], [0.0, 2.878, 3.657], [-2.492, -1.439, 3.657], [-4.984, 2.878, 3.657], [-5.746, -1.563, 4.536], [-3.25, 0.118, 4.532], [-5.956, 1.444, 4.534], [-0.763, 7.06, 4.518], [-5.732, 4.445, 4.523], [-0.975, 1.446, 4.521], [-3.263, 2.747, 4.518], [-0.74, 4.436, 4.525], [-3.47, 5.77, 4.524], [-4.986, 0.001, 5.329], [-7.474, -4.321, 5.283], [-2.49, 4.32, 5.275], [-2.511, 1.427, 5.884], [-4.983, -2.857, 5.895], [0.021, 5.752, 5.896], [-1.779, 2.996, 6.736], [-1.715, 5.613, 6.743], [-6.719, 3.012, 6.763], [-1.514, 0.016, 6.761], [-4.017, 4.352, 6.778], [-6.702, -2.99, 6.789], [-4.227, 1.298, 6.798], [-6.473, -0.006, 6.808], [-4.222, -1.307, 6.824], [-0.052, 2.88, 7.467], [-2.454, 7.182, 7.489], [-4.98, 2.884, 7.492], [-2.49, 4.307, 8.118], [-0.015, 0.027, 8.14], [-4.964, 0.007, 8.224], [-0.732, 4.171, 8.901], [-0.933, 7.219, 8.991], [-3.513, 2.923, 9.003], [-3.166, 5.921, 9.004], [-0.748, 1.571, 9.016], [-5.788, 4.208, 9.046], [-5.81, 1.564, 9.09], [-3.252, 0.005, 9.134], [-5.823, -1.48, 9.202], [-4.842, 5.675, 9.757], [-0.095, 5.671, 9.853], [-2.475, 1.581, 9.994], [-5.033, 2.886, 10.276], [-7.445, -1.437, 10.279], [-2.431, -1.304, 10.292], [-1.691, 2.92, 11.116], [-1.429, 5.991, 11.215], [-6.81, 0.105, 11.251], [-4.397, 4.666, 11.297], [-1.767, 0.115, 11.429], [-3.974, 1.773, 11.45], [-3.881, -1.405, 11.667], [-6.347, 2.887, 11.729], [-6.964, -2.657, 11.75], [-0.144, 8.511, 12.823], [-3.346, 0.384, 12.934], [-6.566, 1.126, 12.99], [-4.436, 3.474, 13.002], [-5.438, -2.05, 13.005], [-2.354, 5.995, 13.019], [-1.131, 2.882, 13.034], [-2.626, 4.118, 14.102], [-0.55, 6.621, 14.122], [-1.58, 1.071, 14.139], [-5.822, 4.739, 14.161], [-6.853, -0.793, 14.18], [-4.787, 1.638, 14.194], [-3.678, -1.406, 14.299], [-1.916, -0.792, 15.618], [-5.113, -0.181, 15.624], [-2.991, 2.272, 15.625], [-0.841, 4.76, 15.636], [-6.194, 2.911, 15.637], [-7.246, -2.658, 15.641], [-4.059, 5.374, 15.653], [-6.557, 1.058, 16.914], [-5.482, -2.043, 16.924], [-4.414, 3.509, 16.912], [-1.203, 2.902, 16.898], [-0.13, 8.453, 16.914], [-3.334, 0.441, 16.921], [-2.268, 5.979, 16.913], [-2.627, 4.132, 18.282], [-1.56, 1.055, 18.284], [-0.494, 6.603, 18.287], [-4.765, 1.667, 18.287], [-3.693, -1.413, 18.288], [-6.9, -0.796, 18.283], [-5.831, 4.75, 18.292], [-0.849, 4.747, 19.618], [-7.258, -2.65, 19.617], [-6.19, 2.898, 19.619], [-2.984, 2.282, 19.617], [-1.918, -0.8, 19.617], [-5.12, -0.184, 19.616], [-4.052, 5.364, 19.616], [-4.41, 3.517, 20.949], [-3.339, 0.432, 20.955], [-2.272, 5.98, 20.953], [-6.542, 1.05, 20.952], [-5.475, -2.031, 20.945], [-1.201, 2.904, 20.949], [-0.141, 8.454, 20.95], [-2.638, 4.128, 22.321], [-1.557, 1.05, 22.329], [-0.498, 6.601, 22.311], [-4.761, 1.658, 22.324], [-3.699, -1.423, 22.323], [-6.894, -0.808, 22.319], [-5.834, 4.756, 22.317]]}, "structure_relaxed_in_r2scan": {"lattice_angstrom": [[0.0, 8.633, 0.0], [-7.476, -4.317, 0.0], [-2.875, -0.628, 39.151]], "species": ["Hf", "Hf", "Hf", "Hf", "Hf", "Hf", "Hf", "C", "C", "C", "C", "C", "C", "C", "Hf", "Hf", "Hf", "Hf", "Hf", "Hf", "Hf", "O", "O", "O", "O", "O", "O", "O", "O", "O", "Ga", "Ga", "Ga", "Ga", "Ga", "Ga", "O", "O", "O", "O", "O", "O", "O", "O", "O", "Ga", "Ga", "Ga", "Ga", "Ga", "Ga", "O", "O", "O", "O", "O", "O", "O", "O", "O", "Ga", "Ga", "Ga", "Ga", "Ga", "Ga", "O", "O", "O", "O", "O", "O", "O", "O", "O", "Ga", "Ga", "Ga", "Ga", "Ga", "Ga", "O", "O", "O", "O", "O", "O", "O", "O", "O", "Ga", "Ga", "Ga", "Ga", "Ga", "Ga", "O", "O", "O", "O", "O", "O", "O", "O", "O", "Ga", "Ga", "Ga", "Ga", "Ga", "Ga", "O", "O", "O", "O", "O", "O", "O", "O", "O", "Ga", "Ga", "Ga", "Ga", "Ga", "Ga", "O", "O", "O", "O", "O", "O", "O", "O", "O", "Ga", "Ga", "Ga", "Ga", "Ga", "Ga", "O", "O", "O", "O", "O", "O", "O", "O", "O", "Ga", "Ga", "Ga", "Ga", "Ga", "Ga", "O", "O", "O", "O", "O", "O", "O", "O", "O", "Ga", "Ga", "Ga", "Ga", "Ga", "Ga", "O", "O", "O", "O", "O", "O", "O", "O", "O", "Hf", "Hf", "Hf", "Hf", "Hf", "Hf", "Hf", "C", "C", "C", "C", "C", "C", "C", "Hf", "Hf", "Hf", "Hf", "Hf", "Hf", "Hf", "C", "C", "C", "C", "C", "C", "C", "Hf", "Hf", "Hf", "Hf", "Hf", "Hf", "Hf", "C", "C", "C", "C", "C", "C", "C", "Hf", "Hf", "Hf", "Hf", "Hf", "Hf", "Hf", "C", "C", "C", "C", "C", "C", "C"], "cartesian_positions_angstrom": [[-0.102, 2.917, -15.621], [-3.333, 3.529, -15.618], [-1.189, 6.011, -15.61], [-4.371, -2.008, -15.606], [-2.251, 0.432, -15.582], [-5.437, 1.068, -15.584], [-6.519, 4.136, -15.58], [-3.686, 1.687, -14.189], [-6.868, 2.292, -14.145], [-4.762, 4.766, -14.138], [-1.549, 4.133, -14.136], [-5.776, -0.766, -14.122], [-2.578, -1.404, -14.073], [-0.475, 1.047, -14.086], [-1.905, 2.3, -13.072], [-7.281, 0.462, -13.028], [-6.122, -2.588, -13.01], [-5.055, 2.902, -12.921], [-2.999, 5.385, -12.879], [-4.001, -0.149, -12.854], [-0.798, 7.774, -12.868], [-4.275, -1.897, -11.728], [-1.312, 5.893, -11.685], [-4.08, 1.533, -11.408], [-4.23, 4.174, -11.319], [-6.482, 2.751, -11.293], [-2.103, -0.208, -11.274], [-6.675, -0.141, -11.166], [-1.525, 2.742, -11.153], [-6.687, -2.911, -11.087], [-7.389, 1.388, -10.284], [-4.981, 5.648, -10.284], [-2.516, 1.43, -10.258], [-7.448, -1.502, -9.992], [-4.968, 2.856, -9.951], [-2.421, -1.37, -9.779], [-3.355, 5.774, -9.148], [-0.724, 7.067, -9.018], [-0.728, 4.424, -8.982], [-3.273, 0.102, -8.948], [-3.285, 2.734, -8.965], [-5.705, -1.613, -8.952], [-5.912, 1.452, -8.954], [-0.984, 1.408, -8.931], [-5.667, 4.382, -8.917], [-2.471, 4.303, -8.213], [-7.438, 4.315, -8.168], [-5.002, -0.024, -8.153], [-7.465, 1.417, -7.527], [-2.475, 1.432, -7.503], [-5.014, -2.875, -7.503], [-1.735, 5.63, -6.758], [-3.984, 4.333, -6.756], [-4.216, -1.329, -6.728], [-6.721, 2.997, -6.731], [-1.51, -0.024, -6.719], [-6.485, -0.013, -6.722], [-1.732, 3.013, -6.727], [-4.218, 1.299, -6.708], [-6.731, -3.018, -6.709], [-0.003, 2.876, -5.895], [-2.489, -1.451, -5.896], [-4.974, 2.88, -5.918], [-4.978, 0.005, -5.3], [-7.48, -4.325, -5.308], [-2.489, 4.316, -5.329], [-3.247, -0.133, -4.477], [-0.758, 1.565, -4.482], [-3.469, 2.88, -4.492], [-5.736, 4.188, -4.494], [-3.246, 5.878, -4.488], [-5.96, -1.439, -4.484], [-0.756, 4.19, -4.491], [-5.742, 1.569, -4.482], [-0.978, 7.188, -4.481], [-2.492, 1.439, -3.657], [-4.984, -2.878, -3.657], [0.0, 5.755, -3.657], [0.0, 2.878, -3.064], [-2.492, -1.439, -3.064], [-4.984, 2.878, -3.064], [-6.72, 0.128, -2.24], [-1.736, 2.75, -2.24], [-6.498, -2.878, -2.24], [-1.736, 0.128, -2.24], [-4.228, -1.567, -2.24], [-1.513, 5.755, -2.24], [-4.228, 4.445, -2.24], [-6.72, 2.75, -2.24], [-4.005, 1.439, -2.24], [-4.984, 0.0, -1.417], [-7.476, -4.316, -1.417], [-2.492, 4.316, -1.417], [-2.492, 1.439, -0.823], [-4.984, 5.755, -0.823], [-7.476, 1.439, -0.823], [-0.757, 1.311, 0.0], [-5.741, -1.311, 0.0], [-0.979, 4.316, 0.0], [-3.249, 5.627, 0.0], [-0.757, 7.322, 0.0], [-3.471, 0.0, 0.0], [-5.741, 1.311, 0.0], [-3.249, 3.006, 0.0], [-5.963, 4.316, 0.0], [0.0, 2.878, 0.823], [-2.492, -1.439, 0.823], [-4.984, 2.878, 0.823], [-4.984, 0.0, 1.417], [-7.476, -4.316, 1.417], [-2.492, 4.316, 1.417], [-4.228, 1.567, 2.24], [-6.72, -0.128, 2.24], [-4.005, -1.439, 2.24], [-6.72, -2.75, 2.24], [-1.736, -0.128, 2.24], [-6.498, 2.878, 2.24], [-1.736, 5.884, 2.24], [-4.228, 4.188, 2.24], [-1.513, 2.878, 2.24], [-2.492, 1.439, 3.064], [-4.984, -2.878, 3.064], [0.0, 5.755, 3.064], [0.0, 2.878, 3.657], [-2.492, -1.439, 3.657], [-4.984, 2.878, 3.657], [-5.74, -1.562, 4.502], [-3.253, 0.126, 4.499], [-5.96, 1.437, 4.501], [-0.755, 7.066, 4.484], [-5.738, 4.45, 4.487], [-0.978, 1.439, 4.486], [-3.255, 2.749, 4.487], [-0.748, 4.442, 4.491], [-3.473, 5.762, 4.488], [-4.984, 0.0, 5.344], [-7.474, -4.318, 5.3], [-2.491, 4.321, 5.296], [-2.508, 1.43, 5.898], [-4.979, -2.858, 5.905], [0.016, 5.753, 5.911], [-1.762, 3.003, 6.702], [-1.728, 5.628, 6.707], [-6.71, 3.016, 6.726], [-1.509, 0.01, 6.726], [-4.01, 4.338, 6.733], [-6.712, -2.989, 6.742], [-4.237, 1.304, 6.757], [-6.473, -0.011, 6.773], [-4.219, -1.3, 6.778], [-0.044, 2.876, 7.498], [-2.46, 7.195, 7.521], [-4.978, 2.886, 7.521], [-2.488, 4.306, 8.142], [-0.006, 0.03, 8.157], [-4.966, 0.014, 8.242], [-0.724, 4.188, 8.864], [-0.931, 7.214, 8.956], [-3.504, 2.901, 8.951], [-3.185, 5.919, 8.956], [-0.748, 1.581, 8.977], [-5.766, 4.226, 8.998], [-5.802, 1.587, 9.046], [-3.234, -0.026, 9.061], [-5.848, -1.492, 9.134], [-4.836, 5.709, 9.8], [-0.079, 5.666, 9.87], [-2.486, 1.562, 10.03], [-5.022, 2.911, 10.287], [-7.448, -1.441, 10.293], [-2.429, -1.312, 10.302], [-1.689, 2.934, 11.074], [-1.418, 5.989, 11.184], [-6.787, 0.102, 11.195], [-4.384, 4.589, 11.225], [-1.78, 0.131, 11.375], [-3.98, 1.743, 11.386], [-3.905, -1.465, 11.58], [-6.352, 2.876, 11.718], [-6.954, -2.658, 11.724], [-0.136, 8.503, 12.844], [-3.358, 0.375, 12.938], [-6.564, 1.115, 12.982], [-4.437, 3.477, 13.007], [-5.451, -2.038, 13.012], [-2.355, 5.984, 13.016], [-1.157, 2.881, 13.03], [-2.629, 4.131, 14.115], [-0.541, 6.61, 14.109], [-1.587, 1.07, 14.128], [-5.835, 4.742, 14.142], [-6.877, -0.816, 14.173], [-4.792, 1.641, 14.169], [-3.678, -1.402, 14.274], [-1.927, -0.799, 15.622], [-5.117, -0.186, 15.625], [-2.992, 2.264, 15.622], [-0.845, 4.756, 15.625], [-6.196, 2.909, 15.644], [-7.253, -2.658, 15.642], [-4.061, 5.368, 15.641], [-6.554, 1.058, 16.891], [-5.486, -2.037, 16.9], [-4.416, 3.512, 16.897], [-1.211, 2.896, 16.884], [-0.137, 8.449, 16.884], [-3.338, 0.44, 16.902], [-2.27, 5.982, 16.898], [-2.632, 4.131, 18.263], [-1.565, 1.054, 18.27], [-0.501, 6.598, 18.267], [-4.767, 1.665, 18.267], [-3.697, -1.416, 18.274], [-6.904, -0.8, 18.264], [-5.832, 4.75, 18.278], [-0.851, 4.753, 19.595], [-7.262, -2.648, 19.59], [-6.19, 2.899, 19.593], [-2.986, 2.283, 19.593], [-1.92, -0.8, 19.592], [-5.122, -0.182, 19.596], [-4.057, 5.368, 19.59], [-4.409, 3.514, 20.912], [-3.341, 0.434, 20.92], [-2.277, 5.983, 20.917], [-6.547, 1.05, 20.912], [-5.478, -2.026, 20.914], [-1.204, 2.907, 20.912], [-0.145, 8.451, 20.914], [-2.638, 4.134, 22.288], [-1.557, 1.054, 22.297], [-0.496, 6.604, 22.283], [-4.768, 1.667, 22.293], [-3.698, -1.42, 22.293], [-6.9, -0.803, 22.287], [-5.834, 4.757, 22.295]]}}], "notes_on_the_results": {"notes": ["in cells 1 and 2 the two interfaces together hold much more O than the semiconductor's formula gives, as the search could add and remove atoms; a real contact with less O to draw on could have another barrier", "at electron barriers under 0.27 eV the Fermi level is inside r²SCAN's own conduction band, whose electrons may hold the barrier up", "a negative interface energy may mean that the two crystals gain by reacting, or may come from where a free chemical potential was put in its range. The barrier is that of the arrangements found, and another search could give a different one", "the search could add or remove atoms at the chemical potentials given, as if from a reservoir, and the interface energy includes what that gained; had the two crystals been their only source, with pure elements left over, the same cells would give 0.47 J/m², or less if those elements reacted in turn"]}, "run_times": ["structure search with the learned potential PET-MAD, 2 runs (221 to 236 atoms): 647 to 1,123 s each on 16 vCPUs (AMD EPYC, Intel Xeon).", "r²SCAN relaxation in our DFT code, 2 runs (221 to 236 atoms): 360 to 600 s each on 16 vCPUs (AMD EPYC, Intel Xeon).", "r²SCAN single point in our DFT code (221 atoms): 6,422 s on 16 vCPUs (Intel Xeon).", "r²SCAN single point in our DFT code (236 atoms): 394 s on 16 vCPUs (AMD EPYC)."]}